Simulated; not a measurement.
{"material": "amorphous SiO₂/largely crystalline HfO₂ with an oxide layer of 75% Ga and 25% Eu", "family": "dipole layers between amorphous silica and largely crystalline hafnia", "design": {"dopant": "Eu", "codopant": "Ga", "share": 75}, "added_cations_1e14_per_cm2": {"Eu": 1.81, "Ga": 5.44}, "method": "Learned potentials made this structure. NEP89 quenched the two films, and PET-MAD relaxed them, and then, with every mass set to 25 u, melted the middle of the stack at 5000 K, held it at 3200 K for 4.5 ps, cooled it to 1400 K in 9 ps and then to 100 K, and relaxed it. r²SCAN in VASP at 420 eV (PAW, Γ point, dipole correction) then relaxed it for up to 12 steps, towards 0.12 eV/Å. Atoms tagged 0 stayed where the potentials put them, and those tagged 2 moved as one body. A threshold shift is the vacuum step of a blank, which is the same stack with a layer of HfO₂, less this stack's. The learned potential is poor for open 4f shells, so it melted Y in place of Eu, and only the DFT relaxation tells the two apart. There Eu is trivalent, with its 4f electrons held in the core, so their levels are left out of the gap. Our DFT code has no PAW file of Eu, Gd or Yb with 4f in the core, so VASP calculated these cells. The undoped ones are our DFT code's.", "check_against_measurements": "This method missed its check: for six elements, differences between mean shifts were 0.32 V off, where 0.25 was allowed and predicting no change gives 0.44. That supports a large change's direction, and not its size. The other quantities are unchecked. No measured shift was compared for Eu. No measured shift was compared for Ga.", "limits": "There is no silicon channel, gate metal or fixed charge, and the layer was put at the interface by hand. The potentials have no explicit long-range electrostatics. PET-MAD's energies favour large dipoles more than r²SCAN's do, so it probably exaggerates differences between layers. The slab's free faces can set its gap. The melt's height is fixed by an assumed volume for each oxide, which the added thickness mostly repeats.", "note": "This is one small glass. Its step scatters from glass to glass by 0.6 to 1.2 V, depending on the layer, so only the mean of many is a prediction. A state's shares are of its weight inside VASP's PAW spheres, and another division would give other shares.", "zero_of_the_shifts": "The blank only adds HfO₂ to HfO₂, which should shift nothing, yet its vacuum step lies 0.26 ± 0.05 V from that of the stack with no layer, for an unknown cause. So the zero of these shifts is unsure by about that much, and those from the blank were mostly more negative than the measured ones. This layer's mean shift is negative from the blank and positive from the stack with no layer, so the calculation doesn't show which way it moves a threshold.", "threshold_shift_of_all_cells_V": {"mean": -0.096, "standard_error": 0.076, "cells": 128, "mean_from_the_stack_with_no_layer": 0.169}, "r2SCAN": {"vacuum_step_hafnia_less_silica_eV": -1.983, "slab_gap_eV": 4.139, "highest_filled_state_shares": {"Si": 0.0, "O": 0.95, "Hf": 0.03, "Eu": 0.02, "Ga": 0.01}, "lowest_empty_state_shares": {"Si": 0.07, "O": 0.45, "Hf": 0.07, "Eu": 0.01, "Ga": 0.4}, "threshold_shift_V": -0.322, "largest_force_left_eV_per_angstrom": 0.11, "dopants": {"Eu": {"effective_coordination_number": 6.41, "oxygen_bond_angstrom": 2.333, "share_of_its_oxygens_on_Si": 0.6, "share_of_its_oxygens_on_Hf": 0.73}, "Ga": {"effective_coordination_number": 3.73, "oxygen_bond_angstrom": 1.841, "share_of_its_oxygens_on_Si": 0.72, "share_of_its_oxygens_on_Hf": 0.22}}, "Si_O_Si_bridges": 37, "oxygens_on_one_Si": 22, "O_O_bonds": 0}, "structure_from_the_learned_potentials": {"cell_angstrom": [10.5, 10.5, 29.0], "elements": "Si O Si Si Si O O Si O O Si O O O O O Si O Si O O O O Si O Si Si O O O O Si O O O Si Si Si O O O Si Si Si Si O Si O O O O O O Si O O Si O O O O O O O O O Si O O Si O O Hf Hf O O O O Hf O Hf O O O O O O O Hf O O O O Hf Hf O O O Hf Hf O O Hf Hf O O O Hf O O O O O O O Hf Hf O Hf O O O O O O O O Hf O Hf O Hf Hf O O Hf O Hf O Hf O Hf Hf O Eu Ga O Ga O O O Ga O O O O Eu Ga O O Ga Ga O O", "tags": "00010100000110000111010101100011010000111011011010101100001101001110101121222121112211121121222212212221221122112221221111221112121121122122111111111111111111111111", "positions_angstrom": [[4.517, 4.554, 6.276], [3.075, 4.313, 6.97], [4.161, 9.939, 6.294], [6.834, 0.506, 12.525], [8.043, 7.101, 6.359], [4.28, 0.286, 10.273], [4.951, 3.144, 5.62], [3.866, 0.668, 8.774], [1.1, 3.578, 8.636], [8.564, 9.489, 8.725], [5.426, 1.963, 6.637], [9.917, 3.637, 10.601], [0.092, 2.26, 13.116], [9.339, 2.092, 8.365], [1.422, 2.11, 6.529], [8.844, 5.83, 5.763], [1.598, 0.598, 7.11], [5.369, 1.222, 12.415], [3.999, 0.438, 11.853], [7.252, 10.372, 11.087], [9.036, 8.365, 6.421], [3.863, 6.884, 11.488], [6.899, 2.22, 7.202], [8.414, 5.92, 16.148], [2.257, 0.732, 8.588], [5.129, 5.923, 11.229], [8.333, 9.41, 10.295], [7.51, 6.721, 7.857], [4.508, 1.939, 7.991], [8.569, 0.456, 6.468], [1.05, 7.963, 12.825], [7.799, 6.975, 11.83], [5.689, 4.797, 7.383], [0.844, 5.926, 11.094], [2.621, 10.382, 6.074], [6.006, 6.187, 8.156], [9.541, 4.578, 6.478], [8.461, 1.982, 6.983], [2.918, 1.632, 11.985], [5.69, 6.02, 9.716], [7.743, 7.924, 10.534], [9.264, 9.726, 7.258], [2.992, 0.896, 16.252], [10.035, 4.972, 11.511], [1.624, 3.633, 7.083], [9.186, 1.786, 15.232], [9.392, 1.378, 13.667], [5.227, 0.574, 5.822], [6.652, 9.926, 13.764], [0.638, 4.596, 6.219], [7.787, 0.017, 16.649], [5.017, 7.252, 7.435], [9.694, 10.255, 13.718], [1.088, 6.342, 12.687], [9.304, 4.631, 8.112], [4.519, 5.859, 5.285], [5.155, 7.275, 5.808], [0.322, 10.137, 7.302], [9.01, 8.441, 18.245], [10.478, 5.177, 13.121], [6.736, 7.377, 5.424], [6.311, 6.494, 12.231], [4.384, 8.617, 5.387], [4.37, 9.854, 7.933], [6.539, 8.433, 16.032], [8.586, 5.636, 11.388], [9.114, 0.929, 16.589], [8.979, 3.137, 5.961], [1.309, 5.684, 17.942], [10.008, 3.449, 8.997], [3.789, 9.599, 12.734], [7.031, 5.739, 15.271], [3.718, 2.896, 22.194], [2.075, 6.658, 19.487], [8.961, 1.486, 21.709], [3.72, 1.524, 23.669], [1.971, 4.014, 21.892], [3.66, 0.148, 19.899], [0.219, 2.9, 22.19], [7.384, 2.557, 20.076], [5.601, 1.278, 19.589], [9.418, 7.043, 15.629], [5.467, 1.486, 21.708], [3.716, 6.784, 23.64], [10.242, 10.24, 16.592], [0.231, 7.644, 19.939], [7.029, 7.945, 19.92], [1.973, 9.271, 21.88], [5.429, 6.404, 19.579], [4.818, 4.355, 11.532], [7.219, 4.345, 23.713], [9.531, 4.89, 19.027], [3.715, 4.342, 23.715], [0.222, 8.154, 22.161], [5.467, 5.492, 23.278], [8.967, 4.011, 21.898], [3.739, 2.291, 16.494], [3.724, 9.58, 23.699], [8.972, 0.23, 23.286], [0.344, 9.163, 18.182], [5.466, 4.012, 21.903], [0.221, 4.345, 23.707], [7.221, 8.151, 22.165], [3.977, 3.724, 17.95], [0.218, 6.784, 23.632], [5.464, 6.739, 21.686], [5.686, 2.637, 18.161], [8.772, 6.67, 19.512], [5.476, 9.269, 21.883], [1.971, 6.744, 21.682], [0.294, 0.084, 19.519], [2.894, 3.54, 13.803], [7.216, 1.526, 23.67], [0.223, 9.582, 23.699], [0.221, 1.525, 23.66], [9.073, 1.301, 19.732], [3.723, 8.152, 22.162], [7.216, 6.785, 23.641], [5.495, 6.514, 16.227], [3.728, 7.91, 20.027], [9.003, 4.457, 16.504], [5.455, 10.339, 18.15], [8.963, 6.741, 21.683], [7.225, 9.581, 23.704], [3.805, 2.643, 19.935], [3.633, 5.339, 19.447], [7.498, 0.079, 19.474], [1.97, 5.492, 23.271], [7.73, 6.421, 17.595], [7.216, 2.898, 22.196], [0.228, 2.554, 20.125], [7.028, 9.062, 18.089], [8.968, 5.492, 23.273], [2.083, 8.162, 18.035], [7.124, 5.41, 19.973], [5.474, 0.23, 23.287], [1.974, 1.488, 21.707], [0.291, 4.107, 17.59], [8.971, 9.269, 21.881], [1.974, 0.23, 23.285], [1.876, 1.006, 15.114], [2.02, 1.534, 19.562], [3.748, 9.328, 18.431], [5.569, 5.143, 17.85], [7.465, 4.016, 18.315], [1.38, 2.56, 14.355], [2.333, 0.327, 17.716], [3.785, 3.172, 12.294], [9.814, 9.661, 10.88], [1.926, 3.032, 18.205], [5.185, 7.74, 17.961], [2.567, 4.929, 15.002], [8.62, 7.838, 12.959], [3.828, 5.25, 16.213], [4.554, 7.648, 14.598], [1.119, 3.967, 15.627], [8.486, 8.865, 15.052], [5.275, 9.358, 14.908], [2.413, 6.191, 13.637], [7.973, 1.593, 12.908], [10.118, 8.971, 12.464], [3.579, 7.763, 13.033], [3.978, 10.09, 15.978], [9.25, 2.048, 17.79]]}, "structure_after_r2SCAN": {"cell_angstrom": [10.5, 10.5, 29.0], "elements": "Si O Si Si Si O O Si O O Si O O O O O Si O Si O O O O Si O Si Si O O O O Si O O O Si Si Si O O O Si Si Si Si O Si O O O O O O Si O O Si O O O O O O O O O Si O O Si O O Hf Hf O O O O Hf O Hf O O O O O O O Hf O O O O Hf Hf O O O Hf Hf O O Hf Hf O O O Hf O O O O O O O Hf Hf O Hf O O O O O O O O Hf O Hf O Hf Hf O O Hf O Hf O Hf O Hf Hf O Eu Ga O Ga O O O Ga O O O O Eu Ga O O Ga Ga O O", "tags": "00010100000110000111010101100011010000111011011010101100001101001110101121222121112211121121222212212221221122112221221111221112121121122122111111111111111111111111", "positions_angstrom": [[4.517, 4.554, 6.276], [3.075, 4.313, 6.97], [4.161, 9.939, 6.294], [7.017, 0.648, 12.547], [8.043, 7.101, 6.359], [4.305, 0.353, 10.288], [4.951, 3.144, 5.62], [3.866, 0.668, 8.774], [1.1, 3.578, 8.636], [8.564, 9.489, 8.725], [5.426, 1.963, 6.637], [9.973, 3.672, 10.609], [0.313, 2.396, 13.174], [9.339, 2.092, 8.365], [1.422, 2.11, 6.529], [8.844, 5.83, 5.763], [1.598, 0.598, 7.11], [5.523, 1.325, 12.407], [4.145, 0.481, 11.889], [7.402, 10.573, 11.08], [9.036, 8.365, 6.421], [4.175, 6.896, 11.634], [6.899, 2.22, 7.202], [8.721, 6.026, 16.212], [2.257, 0.732, 8.588], [5.376, 5.886, 11.283], [8.387, 9.51, 10.303], [7.51, 6.721, 7.857], [4.508, 1.939, 7.991], [8.569, 0.456, 6.468], [1.231, 7.975, 12.657], [8.032, 7.043, 11.8], [5.689, 4.797, 7.383], [1.277, 5.738, 11.138], [2.621, 10.382, 6.074], [6.006, 6.187, 8.156], [9.541, 4.578, 6.478], [8.461, 1.982, 6.983], [3.058, 1.654, 12.124], [5.773, 6.021, 9.725], [7.677, 8.098, 10.638], [9.264, 9.726, 7.258], [3.276, 1.037, 16.342], [10.299, 5.022, 11.458], [1.624, 3.633, 7.083], [9.424, 1.808, 15.268], [9.621, 1.472, 13.681], [5.227, 0.574, 5.822], [6.857, 10.064, 13.787], [0.638, 4.596, 6.219], [8.093, 0.112, 16.775], [5.017, 7.252, 7.435], [9.955, 10.352, 13.649], [1.326, 6.354, 12.69], [9.304, 4.631, 8.112], [4.519, 5.859, 5.285], [5.155, 7.275, 5.808], [0.322, 10.137, 7.302], [9.312, 8.557, 18.336], [10.601, 5.294, 13.101], [6.736, 7.377, 5.424], [6.659, 6.307, 12.233], [4.384, 8.617, 5.387], [4.37, 9.854, 7.933], [6.805, 8.564, 16.105], [9.027, 5.952, 11.141], [9.42, 1.023, 16.667], [8.979, 3.137, 5.961], [1.664, 5.801, 18.019], [10.008, 3.449, 8.997], [4.019, 9.638, 12.779], [7.317, 5.864, 15.366], [4.03, 2.989, 22.268], [2.391, 6.787, 19.569], [9.274, 1.578, 21.782], [4.032, 1.617, 23.742], [2.283, 4.107, 21.966], [3.953, 0.271, 19.988], [0.532, 2.993, 22.263], [7.678, 2.653, 20.166], [5.898, 1.397, 19.68], [9.74, 7.129, 15.677], [5.779, 1.579, 21.782], [4.028, 6.877, 23.713], [10.563, 10.349, 16.689], [0.546, 7.758, 20.019], [7.331, 8.064, 20.0], [2.286, 9.364, 21.954], [5.738, 6.53, 19.664], [5.046, 4.321, 11.556], [7.531, 4.438, 23.786], [9.871, 5.051, 19.095], [4.027, 4.435, 23.788], [0.534, 8.247, 22.234], [5.779, 5.585, 23.352], [9.279, 4.104, 21.971], [4.007, 2.448, 16.572], [4.037, 9.673, 23.772], [9.284, 0.323, 23.36], [0.637, 9.271, 18.275], [5.779, 4.105, 21.976], [0.533, 4.438, 23.781], [7.534, 8.244, 22.238], [4.256, 3.862, 18.033], [0.53, 6.877, 23.706], [5.776, 6.832, 21.76], [5.93, 2.749, 18.26], [9.074, 6.792, 19.59], [5.788, 9.362, 21.957], [2.283, 6.837, 21.756], [0.582, 0.2, 19.59], [3.132, 3.657, 13.85], [7.528, 1.619, 23.743], [0.535, 9.675, 23.772], [0.533, 1.618, 23.733], [9.38, 1.415, 19.812], [4.035, 8.245, 22.236], [7.528, 6.878, 23.714], [5.786, 6.638, 16.328], [4.042, 8.031, 20.113], [9.325, 4.573, 16.582], [5.763, 10.448, 18.274], [9.275, 6.834, 21.757], [7.538, 9.674, 23.777], [4.095, 2.758, 20.032], [3.944, 5.474, 19.535], [7.823, 0.201, 19.541], [2.282, 5.585, 23.345], [8.042, 6.55, 17.663], [7.528, 2.991, 22.269], [0.529, 2.662, 20.206], [7.338, 9.192, 18.172], [9.28, 5.585, 23.347], [2.391, 8.301, 18.152], [7.439, 5.543, 20.044], [5.786, 0.323, 23.361], [2.287, 1.581, 21.78], [0.612, 4.248, 17.671], [9.283, 9.362, 21.955], [2.286, 0.323, 23.358], [2.148, 1.129, 15.209], [2.321, 1.654, 19.649], [4.053, 9.463, 18.524], [5.852, 5.275, 17.935], [7.767, 4.109, 18.36], [1.621, 2.662, 14.411], [2.645, 0.47, 17.814], [4.022, 3.165, 12.366], [9.899, 9.699, 10.823], [2.225, 3.17, 18.317], [5.486, 7.862, 18.046], [2.847, 5.028, 15.084], [8.815, 7.901, 12.966], [4.127, 5.372, 16.282], [4.817, 7.748, 14.705], [1.393, 4.066, 15.717], [8.78, 8.963, 15.08], [5.533, 9.476, 14.981], [2.582, 6.327, 13.755], [8.179, 1.703, 12.959], [10.298, 9.016, 12.395], [3.831, 7.805, 13.138], [4.276, 10.238, 16.079], [9.565, 2.151, 17.861]]}, "run_times": ["melt and quench of 2 cells with the learned potential PET-MAD, 64 runs (164 atoms): 3,142 to 5,667 s each on 4 vCPUs (AMD EPYC).", "r²SCAN relaxation in VASP, 128 runs (164 atoms): 1,102 to 7,473 s each on 16 vCPUs (AMD EPYC, Intel Xeon).", "HSE06 single point in VASP, 4 runs (164 atoms): 1,458 to 1,995 s each on 16 vCPUs (AMD EPYC, Intel Xeon)."]}